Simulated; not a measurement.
{"series": "Mn on Si in SiGe", "what_changes": "the dopant's concentration, and with it the shape of its ordered array", "about": "These values are gathered from the members' own records, and the series may have further members that aren't given here. A pair of members is compared in the methods that have both. The methods disagree on it if two put it in opposite orders, each by more than any stated margin, and it's otherwise too close to tell if one is within that margin. Signs are counted likewise. A percentage is null where the mean size is within the margin. Agreement between methods doesn't show that they're right.", "quantities": [{"quantity": "free electrons for each dopant, with holes negative", "methods_and_checks": ["Plane-wave PAW calculations in VASP 6.6.1 (our patched build) of ordered supercells with the undoped lattice, on r²SCAN's structures (with rVV10 in a layered host), with no spin–orbit coupling. Our own script unfolds their bands onto the host's."], "members": [{"member": "1.56% of the Si sites (3.7×10²⁰ cm⁻³)", "note": "In r²SCAN, TASK and LAK it has a moment. In r²SCAN and TASK its carriers are neither clearly free nor clearly bound. In r²SCAN, TASK and LAK a band edge isn't well defined.", "LAK": 0.0}, {"member": "3.12% of the Si sites (7.3×10²⁰ cm⁻³)", "note": "In HSE06, r²SCAN, TASK and LAK it has a moment. In r²SCAN, TASK and LAK its carriers are neither clearly free nor clearly bound. In HSE06, r²SCAN, TASK and LAK a band edge isn't well defined.", "HSE06": 0.0}, {"member": "6.25% of the Si sites (1.5×10²¹ cm⁻³)", "note": "In HSE06, r²SCAN, TASK and LAK it has a moment. In HSE06, r²SCAN, TASK and LAK its carriers are neither clearly free nor clearly bound. In HSE06, r²SCAN, TASK and LAK a band edge isn't well defined."}]}, {"quantity": "the gap between the cell's own filled and empty bands, at the undoped lattice, in eV", "methods_and_checks": ["Plane-wave PAW calculations in VASP 6.6.1 (our patched build) of ordered supercells with the undoped lattice, on r²SCAN's structures (with rVV10 in a layered host), with no spin–orbit coupling. Our own script unfolds their bands onto the host's. It's over the k-points that were run, and counts the dopant's own bands. It's negative where they overlap, and isn't given where the carriers are clearly free or a band is partly filled."], "members": [{"member": "1.56% of the Si sites (3.7×10²⁰ cm⁻³)", "note": "In r²SCAN, TASK and LAK it has a moment. In r²SCAN and TASK its carriers are neither clearly free nor clearly bound. In r²SCAN, TASK and LAK a band edge isn't well defined.", "r²SCAN": -0.397, "LAK": -0.353}, {"member": "3.12% of the Si sites (7.3×10²⁰ cm⁻³)", "note": "In HSE06, r²SCAN, TASK and LAK it has a moment. In r²SCAN, TASK and LAK its carriers are neither clearly free nor clearly bound. In HSE06, r²SCAN, TASK and LAK a band edge isn't well defined.", "HSE06": -0.441}, {"member": "6.25% of the Si sites (1.5×10²¹ cm⁻³)", "note": "In HSE06, r²SCAN, TASK and LAK it has a moment. In HSE06, r²SCAN, TASK and LAK its carriers are neither clearly free nor clearly bound. In HSE06, r²SCAN, TASK and LAK a band edge isn't well defined."}]}, {"quantity": "the lattice's mean linear strain over the dopants' density, in Å³", "methods_and_checks": ["r²SCAN in VASP 6.6.1 (our patched build): the stress of an ordered supercell, relaxed at the undoped lattice, over the host's stiffness. Against measured lattices, for 17 dopants in Si, Ge, diamond, GaAs, GaSb and two oxides, the median error in the strain over the dopants' density was 0.25 Å³, or 9%, with every sign right, which passed our check. In those oxides, Nb's in SrTiO₃ was 1% too large, and Sn's in In₂O₃ 37% too small. It has no layered host."], "members": [{"member": "1.56% of the Si sites (3.7×10²⁰ cm⁻³)", "note": "In r²SCAN, TASK and LAK it has a moment. In r²SCAN and TASK its carriers are neither clearly free nor clearly bound. In r²SCAN, TASK and LAK a band edge isn't well defined.", "r²SCAN": 1.37}, {"member": "3.12% of the Si sites (7.3×10²⁰ cm⁻³)", "note": "In HSE06, r²SCAN, TASK and LAK it has a moment. In r²SCAN, TASK and LAK its carriers are neither clearly free nor clearly bound. In HSE06, r²SCAN, TASK and LAK a band edge isn't well defined.", "r²SCAN": 1.33}, {"member": "6.25% of the Si sites (1.5×10²¹ cm⁻³)", "note": "In HSE06, r²SCAN, TASK and LAK it has a moment. In HSE06, r²SCAN, TASK and LAK its carriers are neither clearly free nor clearly bound. In HSE06, r²SCAN, TASK and LAK a band edge isn't well defined.", "r²SCAN": 1.36}]}]}